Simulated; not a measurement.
{"step": "SiH3N(CH3)2* → SiH2N(CH3)2* + H*", "covered_by": "Me-amd*, 5 in the cell, or 3.2 a nm²", "abbreviations": {"Me-amd": "N,N'-dimethylacetamidinate, C4H9N2"}, "face": "CoSi(100)", "about": "Part of a network of reactions for the thermal atomic layer deposition of CoSi on itself. The slab was cut from the crystal at rev-vdW-DF2's lattice (a = 4.419 Å), and is 7.5 Å thick, with its lowest 50% of atoms held and Co and Si outermost. In rev-vdW-DF2 it had the lowest surface energy, by only 1 to 3%, of 29 endings of 6 low-index faces that aren't polar, each in its smallest cell, at chemical potentials midway between those of the film's equilibria with its two neighbouring solids. In rev-vdW-DF2's tests of this slab with Cl, CO and an adatom, a finer k-mesh than the energies' moved an energy of adsorption by up to 0.008 eV (0.5%), a wider cell (where the site was the same) by 0.005 eV (0.3%), and more held layers by 0.01 eV (0.7%), where the percentages are of those energies' mean size. The clean slab has no moment in rev-vdW-DF2, but r²SCAN+rVV10 has a magnetic state that is 20 meV an atom lower, which isn't used.", "method": "Plane-wave PAW DFT in our DFT code. rev-vdW-DF2 made the structures and vibrations, from starts that learned potentials proposed, and r²SCAN+rVV10, optB88-vdW and RPBE are single points on those structures. optB88-vdW is close kin to rev-vdW-DF2, so their agreement shows little. RPBE has no dispersion, so it binds large fragments too weakly, to the slab and to each other. A star marks what is adsorbed. Energies are electronic, with no zero-point energy unless they say so. PET-MAD ran with D3 dispersion. The slab is Co64Si64, with its lowest 64 atoms held, in a cell of 1.56 nm² by 25 Å, with a dipole correction. Its k-mesh is 2×2 shifted for structures and 2×2 shifted for energies, which are extrapolated from a Gaussian smearing of 0.2 eV. Each energy had a search for lower electronic states. rev-vdW-DF2's also tested for a magnet, and the other methods have spin only where it found one. In a bond or a structure the slab's atoms are marked (s) and the layer's (l), and z is from the slab's highest atom under the layer alone. Atoms count as bonded within 1.22 times the sum of their covalent radii plus 0.1 Å, and hollows of different stacking aren't told apart. Wavenumbers are with the slab held still, so by the reduced mass the stretch of a bond to one of its atoms is too low, by up to about half where that atom is much the lighter. The layer is held still too, so the stretch of a heavy atom's bond to one of its light atoms can be several times too low. The layer's copies are spectators, and whatever the equation names is added to them. Every structure has that same count, which stay whole on the slab but are arranged anew, and its energy is taken against the layer alone, as its own search arranged it, which needn't be the lowest way. What is added can squeeze the spectators into the rest of a small cell, which can cost more than on a wide face at this coverage. Only a metal atom that is added, bare or in a complex, may bond to spectators, and not if one of its ligands is their like. Any other bond to one counts as another species, and so as another step. Whether such a layer would form, or last at a process's temperature, isn't tested here. Each reactant and product is at its lowest found, in a cell of its own with the whole layer. But SiH3N(CH3)2* was sought by landing the free molecule, so a lower form may lie behind a barrier. A path may pass through such a form, and the values still count from the given one.", "the_layer_alone_in_rev-vdW-DF2": {"copies_by_their_bonds": {"N to 1 Co; N to 1 Si": 5}}, "search": "The learned potential PET-MAD began 18 scans and 40 guesses with the bonds half made, tried tops in 64 further arrangements of the spectators, and refined the lowest. DFT tried 3 of its lowest paths, and a lower one may exist. Moves between sites, of the spectators too, are taken to be faster than the step.", "known_errors": ["Against 15 barriers of small molecules on Ru, Rh, Ir and NiAl, derived from measurements (three are those of functionals that match molecular beams, one of them RPBE), the mean absolute error was 0.41 eV (46% of the mean size) in rev-vdW-DF2, 0.50 (55%) in r²SCAN+rVV10, 0.35 (39%) in optB88-vdW and 0.16 (18%) in RPBE. On average rev-vdW-DF2 put the 7 from the gas 0.56 eV (77%) too low, the 5 splittings on the surface 0.29 eV (31%) too low and the 3 recombinations 0.28 eV (22%) too high. In rev-vdW-DF2, 29 differences between them of over 0.2 eV (0.87 on average) were 58% off, and 86% had the right sign. So rev-vdW-DF2 missed our pass mark (0.2 eV and 25%, with differences under 50% off and 85% right in sign). RPBE met it. Trends between faces are barely tested. No measured case had a halogen, a precursor or a large ligand, or was on Mo or a silicide.", "That check is of clean faces. Among spectators only two values were checked, water's binding among O on Ru and CO's barrier to burning among O on Rh (with 0.44 of a layer, against the measured 0.5), and the mean absolute error was 0.18 eV (20% of the mean size) in rev-vdW-DF2, 0.33 (37%) in r²SCAN+rVV10, 0.18 (21%) in optB88-vdW and 0.27 (30%) in RPBE. These are too few for a pass.", "A lower arrangement may exist. A fragment that is no step's reactant has seldom had such a start.", "Of 161 random states and tops on covered faces, a search twice as long from another seed found one lower by over 0.1 eV for 29 (18%), by 1.12 eV at most, and only a higher one for 25. It found one for 1 of the 2 that had none.", "In 14 random cases with no spin in the narrower cells, VASP's r²SCAN+rVV10 gave the saddles' heights over their two ends within 0.008 eV of this program's on average (1.0% of their mean size), and 0.04 eV at worst."], "outcome": "The top is a saddle that was converged on DFT's forces, with a negative curvature along its mode. DFT relaxations from its two sides gave the structures before and after it. Those could stop at 0.05 eV/Å, so either may be a shelf and no true minimum.", "top_above_the_reactants_eV": {"covered": {"rev-vdW-DF2": 0.18, "r²SCAN+rVV10": 0.27, "optB88-vdW": 0.21, "RPBE": 0.29, "range": "0.11 eV, 46% of their mean size (0.09 eV without RPBE)"}, "clean": {"rev-vdW-DF2": 0.07, "r²SCAN+rVV10": 0.09, "optB88-vdW": 0.09, "RPBE": 0.08}}, "top_above_the_free_molecule_eV": {"covered": {"rev-vdW-DF2": -0.32, "r²SCAN+rVV10": -0.55, "optB88-vdW": -0.31, "RPBE": 1.58, "range": "2.13 eV, 309% of their mean size (0.24 eV without RPBE)", "signs": "differ, but only by RPBE's"}, "clean": {"rev-vdW-DF2": -1.98, "r²SCAN+rVV10": -2.25, "optB88-vdW": -1.88, "RPBE": -0.73}}, "rise_of_the_top_from_the_clean_face_eV": {"rev-vdW-DF2": 1.66, "r²SCAN+rVV10": 1.7, "optB88-vdW": 1.56, "RPBE": 2.31, "range": "0.75 eV, 41% of their mean size (0.14 eV without RPBE)", "signs": "agree"}, "rates": {"about": "By transition-state theory, at kT/h over the highest in free energy of the top and the two sides, with no tunnelling, diffusion or count of equivalent paths. Where two fragments meet, a constant is per site, and is to be multiplied by both coverages. The adsorbate's atoms vibrate harmonically on a rigid slab, with imaginary modes and those under 50 cm⁻¹ raised to that, which understates the entropy of what is loosely bound. They leave out the layer's own vibrations and the entropy of its arrangements. The products apart have no energy here, so no rise to them is counted.", "°C": [200, 300, 400], "forward": {"rev-vdW-DF2_zero_point_change_to_the_top_eV": -0.07, "rev-vdW-DF2_prefactor_over_the_top_at_300_°C_per_s": "1.1e+13", "log10_rate_constant_per_s": {"rev-vdW-DF2": [11.8, 12.1, 12.3], "r²SCAN+rVV10": [10.8, 11.3, 11.6], "optB88-vdW": [11.6, 11.9, 12.1], "RPBE": [10.7, 11.1, 11.5], "range": [1.1, 1.0, 0.8], "range_without_RPBE": [1.0, 0.8, 0.7]}}, "from_the_gas": {"about": "Of an ideal gas that is trapped at every collision, and then either leaves or takes this step, on 15 sites a nm². It assumes a free way to where the path begins, which may be a ready hole in the layer, so the real chance may be orders of magnitude lower.", "collisions_per_site_and_s_at_10_Pa": [9300.0, 8500.0, 7800.0], "log10_chance_per_collision_if_the_way_in_is_free": {"rev-vdW-DF2": [-2.0, -2.5, -2.8], "r²SCAN+rVV10": [-0.1, -0.6, -1.1], "optB88-vdW": [-2.0, -2.5, -2.8], "RPBE": [-22.2, -19.2, -17.0], "range": [22.1, 18.6, 15.9], "range_without_RPBE": [1.9, 1.9, 1.7]}}}, "in_rev-vdW-DF2": {"apart": {"SiH3N(CH3)2*": "Si to 1 Co and 1 Si; H to 1 Co", "H*": "H to 1 Co"}, "along_the_path": {"before": {"eV_against_the_top_on_the_structures_mesh": -0.2, "parting_Si10–H11_Å": 1.74, "bonded": "Si to 1 Co; H to 1 Co"}, "top": {"eV_against_the_top_on_the_structures_mesh": 0.0, "parting_Si10–H11_Å": 2.5, "bonded": "Si to 1 Co; H to 1 Co"}, "after": {"eV_against_the_top_on_the_structures_mesh": -0.03, "parting_Si10–H11_Å": 2.79, "bonded": "Si to 1 Co; H to 2 Co"}}, "at_the_top": {"bonds_to_the_slab_Å": {"Si10–Co(s)": [2.27], "H11–Co(s)": [1.54]}, "own_bonds_Å": {"C1–N5": 1.45, "N5–C6": 1.44, "N5–Si10": 1.78, "Si10–H12": 1.52, "Si10–H13": 1.51}, "bader_charge_e": -0.27, "bader_charges_e": {"C1": 0.36, "N5": -1.38, "C6": 0.37, "Si10": 2.04}, "work_function_eV": {"the_layer_alone": 2.56, "with_it": 2.8}, "wavenumbers_cm-1": "463i 63 81 133 139 176 181 244 266 359 377 385 412 585 617 783 886 922 980 1059 1084 1123 1185 1246 1386 1414 1423 1433 1445 1465 1707 1969 2002 2784 2789 2833 2847 2993 3015", "to_the_nearest_spectators_Å": ["H8–H(l) 2.26", "Si10–H(l) 2.79", "Si10–H(l) 2.83"], "structure_Å": "C1 0.00 0.00 4.70; H2 -1.03 0.11 4.35; H3 0.25 0.89 5.32; H4 0.03 -0.88 5.39; N5 0.91 -0.12 3.59; C6 2.28 -0.17 4.03; H7 2.51 -1.07 4.65; H8 2.96 -0.15 3.17; H9 2.52 0.71 4.68; Si10 0.33 -0.87 2.08; H11 2.35 -0.39 0.70; H12 0.36 -2.36 2.41; H13 -1.12 -0.46 2.28; Co(s) 1.01 -0.53 -0.06; H(l) 3.87 1.91 3.20; H(l) 1.58 1.62 1.85; H(l) -1.41 -2.63 3.46"}}, "notes": ["Some of the clean face's values are from a cell of another width.", "In RPBE the reactant lies above the free molecule at this structure, so barriers and rates from that state mean little there."], "doubts": ["The barrier to getting through the layer from the gas has no estimate here, and may be what limits this step.", "Some of these results are doubtful; see the notes after them."], "notes_on_the_results": {"doubts": ["On PET-MAD 12 of 56 starts of SiH3N(CH3)2* broke up, so it may split where it reaches the slab, as most of those starts put it in a ready hole in the layer. Its state is only the lowest that stayed whole.", "In rev-vdW-DF2 2 of 5 starts of SiH3N(CH3)2* on the clean face didn't stay as they were. The lowest of those became SiH2N(CH3)2* + H*, 0.10 eV below the given state, which may be short-lived.", "On PET-MAD 37 of 112 starts of SiH3N(CH3)2* on the clean face broke up, so it may split as it lands. Its state is only the lowest that stayed whole."]}, "run_times": ["a search for a fragment's layers with the learned potential PET-MAD (248 atoms): 10,028 s on 16 vCPUs (AMD EPYC).", "anneals by molecular dynamics, and relaxations with a learned potential, and not DFT (203 atoms): 44 s on one shared H100.", "relaxations with a learned potential, and not DFT (203 atoms): 2 s on one shared H100.", "rev-vdW-DF2 relaxation of a slab in our DFT code, 4 runs (203 atoms): 464 to 829 s each on 16 vCPUs (AMD EPYC).", "rev-vdW-DF2 single point on a slab in our DFT code, with a search for lower electronic states, 4 runs (203 to 216 atoms): 195 to 2,764 s each on 16 vCPUs (AMD EPYC, Intel Xeon).", "a search for a fragment's poses with the learned potential PET-MAD (141 atoms): 1,476 s on 16 vCPUs (AMD EPYC).", "a search for a step's saddles with the learned potential PET-MAD, 2 runs (141 to 216 atoms): 1,372 to 3,288 s each on 16 vCPUs (AMD EPYC, Intel Xeon).", "a search for a fragment's poses among spectators with the learned potential PET-MAD (216 atoms): 2,743 s on 16 vCPUs (AMD EPYC).", "rev-vdW-DF2 search for a saddle and its ends in our DFT code, with the learned potential PET-MAD choosing the steps (216 atoms): 1,744 s on 16 vCPUs (AMD EPYC).", "r²SCAN+rVV10 single point on a slab in our DFT code, with a search for lower electronic states, 2 runs (203 to 216 atoms): 362 to 494 s each on 16 vCPUs (AMD EPYC, Intel Xeon).", "optB88-vdW single point on a slab in our DFT code, with a search for lower electronic states, 2 runs (203 to 216 atoms): 55 to 68 s each on 16 vCPUs (AMD EPYC).", "RPBE single point on a slab in our DFT code, with a search for lower electronic states, 2 runs (203 to 216 atoms): 40 s each on 16 vCPUs (AMD EPYC).", "rev-vdW-DF2 force constants of an adsorbate by finite differences in our DFT code, 3 runs (216 atoms): 877 to 2,055 s each on 16 vCPUs (AMD EPYC, Intel Xeon)."]}